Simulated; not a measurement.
{"compound": "In2(C4H10N2O2)(Me)4", "formula": "C8H22In2N2O2", "g_per_mol": 407.9, "ligands_with_charges_guessed_from_their_bond_lengths": {"C4H10N2O2": "CN([O-])CCN(C)[O-], bound by 2 N and 2 O to 2 metal atoms in the start", "Me": "[CH3-], bound by 1 C in the start"}, "crystal": "This packing is hypothetical. The start is the measured structure of Ga2(C4H10N2O2)(Me)4 (at 153 K, Bösing et al., 2008, doi:10.1039/b718268f; COD 7003667), with its Ga replaced by In. A real crystal of the compound, if there is one, may pack or join in another way, which would probably make it less volatile. As it's used here, it's in Pbcn and is made of molecules, with 4 C8H22In2N2O2 in a primitive cell.", "method": "Plane-wave PAW DFT in VASP 6.6.1, at 520 eV, without spin–orbit coupling. rev-vdW-DF2 relaxed the crystal, with its cell and in its starting symmetry unless a mode at Γ proved clearly unstable, and the free molecule. r²SCAN-D4, r²SCAN+rVV10 and, in all but the dearest crystals, PBE0-D4 are single points on those structures. The compound is taken to stay this crystal and to evaporate whole: melting, other crystal forms, the loss of a ligand and decomposition weren't calculated, so a value doesn't show that it can be sublimed. Each molecule is in a cube that keeps it over 9 Å from its images, with a dipole correction. The crystal's k-mesh is 2×2×1 for its energies, in a primitive cell of 7.7×11.0×16.5 Å, and repeats over at least 10.5 Å for its relaxation. PBE0's exact exchange is cut off at 7 Å in both phases. No larger or smaller molecule was tried in the vapour. Its vibrations weren't calculated, so it has no vapour pressure, and the crystal's stability is untested.", "known_errors": ["In a check against measurements, rev-vdW-DF2 met our marks for enthalpies and temperatures, but missed our mark for changes between like compounds. They're mostly halides, carbonyls, cyclopentadienyls and β-diketonates, with no amide or alkoxide. Some vibrations, single points and gases' shapes were redone after its first scores.", "On 69 measured crystals the enthalpy's mean error was 13% in rev-vdW-DF2, 13% in r²SCAN-D4, 19% in r²SCAN+rVV10 and 11% in PBE0-D4, with biases of +8%, +3%, +17% and +3%. Part of that is the measurements', as two of one compound differ by 13% on average, in the 39 that have several. In rev-vdW-DF2 the change between 92 like pairs was off by 14 kJ/mol (81% of its mean size), with the right sign in 40 of the 53 changes of 10 kJ/mol or more.", "On 29, the kelvins at which a measured pressure is reached were off by 8%, 12%, 8% and 12%, in that order of methods, and the pressures by a mean 1.0, 1.6, 1.0 and 1.7 powers of ten. For the 16 metal-organics, hypothetical packings included, log10 of the calculated pressure over the measured one averaged +1.2, +1.9, +0.1 and +2.4, and 9 M(acac)3's entropies of sublimation were 12 to 20% too high, which r²SCAN+rVV10's high enthalpies offset.", "Hypothetical packings were off by 24% in 25 enthalpies and 15% in 6 temperatures, in rev-vdW-DF2. The worst temperature, ZrBr4's, was off by -44%.", "A second DFT program, our DFT code, repeated 44 early crystals' static energies on the same structures. It differed by a mean 1.5% in r²SCAN+rVV10, but was always lower in rev-vdW-DF2: by 4 to 7% for compounds with carbon, and by up to 18% for halides.", "In small crystals, 680 eV (six tested) or finer grids (five) moved the static energies by 0.6% at most. Another 3 Å on the least vacuum and the mesh's least repeat (eleven) moved them by up to 0.3%, or 2% in SbI3. A larger cell for the vibrations moved six crystals' entropies by up to 1.6%, and their lowest optical modes by up to 7%, but in 39 whose first cell had forces of over 0.04 eV/Å it moved the entropy by up to 6%, and in 17 of those a low mode by 10 to 58%. ", "For a random 30 early molecules of over 35 atoms, a longer search of the gas's shapes, from another seed, gained at most 0.6 kJ/mol (0.3% of the static energy). "], "spin": {"net_unpaired_electrons": "0", "about": "No other spin of the crystal's own molecule was calculated."}, "sublimation": [{"change": "In2(C4H10N2O2)(Me)4, crystal → In2(C4H10N2O2)(Me)4, gas", "static_energy_kJ_per_mol": {"rev-vdW-DF2": 108.8, "r²SCAN-D4": 102.9, "r²SCAN+rVV10": 115.4, "PBE0-D4": 101.8, "range": "13.6 kJ/mol, 13% of their mean size"}, "enthalpy_at_298_K_kJ_per_mol_guessed_as_2RT_less": {"rev-vdW-DF2": 103.8, "r²SCAN-D4": 97.9, "r²SCAN+rVV10": 110.4, "PBE0-D4": 96.8, "range": "13.6 kJ/mol, 13% of their mean size"}}], "parts_of_the_first_static_energy_kJ_per_mol": {"parting_the_rigid_molecules_in_rev-vdW-DF2": 114.0, "their_relaxing_in_the_gas_in_rev-vdW-DF2": -5.3, "the_D4_term_of_r²SCAN-D4": 58.7, "the_D4_term_of_PBE0-D4": 99.3}, "in_rev-vdW-DF2": {"mean_bonds_Å": {"relaxed_crystal": {"In–O": 2.15, "In–C": 2.172, "In–N": 2.315}, "gas": {"In–O": 2.153, "In–C": 2.169, "In–N": 2.33}}, "crystal": {"density_g_per_cm3": 1.94, "short_contacts_between_molecules_Å": {"H···H": 2.18, "C···H": 2.77, "O···H": 2.74, "In···C": 4.08}, "space_group": "Pbcn", "hall_symbol": "-P 2n 2ab", "cell_Å_and_degrees": [11.01, 7.681, 16.519, 90.0, 90.0, 90.0], "fractional_sites": "In 0.5748 0.6507 0.8636; O 0.6523 0.6731 0.7446; N 0.4046 0.7894 0.8125; C 0.3110 0.8241 0.8742; C 0.4387 0.9551 0.7722; C 0.6417 0.8556 0.9435; C 0.5430 0.3730 0.8662; H 0.2346 0.8955 0.8464; H 0.3508 0.9016 0.9237; H 0.2789 0.6989 0.8980; H 0.4436 0.0570 0.8191; H 0.3625 0.9903 0.7318; H 0.7381 0.8342 0.9576; H 0.5894 0.8564 0.0003; H 0.6314 0.9827 0.9134; H 0.6201 0.3118 0.8346; H 0.5346 0.3195 0.9276; H 0.4592 0.3493 0.8317"}, "gas": {"In2(C4H10N2O2)(Me)4": {"search": "The learned potential OrbMol-v2 relaxed 16 shaken starts, with any groups turned, and no other isomer tried. DFT relaxed the shape that it has in the crystal's start, and the potential's lowest. They ended within 0.3 kJ/mol.", "ligand_atoms_at_bonding_distance": "In has 2 C and 1 N and 1 O (×2)", "dipole_D": 3.32, "structure_Å": "In -0.839 1.376 -1.273; In 1.192 -1.506 0.727; O -1.322 -0.664 -0.783; O 1.399 0.636 0.664; N 0.232 1.461 0.795; N -1.103 -1.139 0.554; C 0.746 2.804 1.111; C -1.884 -2.383 0.651; C -0.615 0.966 1.907; C -1.606 -0.145 1.532; C -2.650 2.535 -0.913; C 0.759 1.291 -2.719; C 1.421 -2.080 2.817; C 1.783 -2.231 -1.218; H 1.290 2.785 2.072; H -0.092 3.517 1.159; H 1.443 3.098 0.316; H -2.958 -2.169 0.512; H -1.711 -2.850 1.633; H -1.551 -3.058 -0.148; H -1.205 1.813 2.295; H 0.075 0.639 2.706; H -1.866 -0.677 2.462; H -2.538 0.271 1.107; H -3.516 1.960 -1.272; H -2.628 3.503 -1.430; H -2.774 2.713 0.165; H 0.603 0.421 -3.371; H 0.816 2.199 -3.333; H 1.693 1.156 -2.158; H 2.232 -1.486 3.261; H 1.662 -3.146 2.926; H 0.493 -1.870 3.369; H 2.603 -1.606 -1.596; H 2.106 -3.279 -1.192; H 0.914 -2.119 -1.880"}}}, "doubts": ["In is larger than Ga, and has few and small ligands here, so the real compound may well form bridges, and be far less volatile."], "run_times": ["r²SCAN single point on a molecule, to choose its spin, in VASP (36 atoms): 51 s on 16 vCPUs (AMD EPYC).", "rev-vdW-DF2 relaxation of a crystal and its cell in VASP (144 atoms): 1,237 s on 16 vCPUs (AMD EPYC).", "single points on a crystal, up to r²SCAN+rVV10, in VASP (144 atoms): 597 s on 16 vCPUs (AMD EPYC).", "single points on a crystal, up to PBE0, in VASP (144 atoms): 2,821 s on 16 vCPUs (AMD EPYC).", "rev-vdW-DF2 single point on a molecule in its crystal's shape, in VASP (36 atoms): 156 s on 16 vCPUs (AMD EPYC).", "a search of a molecule's shapes, with the learned potential OrbMol-v2 (36 atoms): 38 s on 8 vCPUs (Intel Xeon).", "rev-vdW-DF2 relaxation of a molecule in VASP, 2 runs (36 atoms): 450 to 858 s each on 16 vCPUs (AMD EPYC, Intel Xeon).", "single points on a molecule, up to r²SCAN+rVV10, in VASP (36 atoms): 284 s on 16 vCPUs (AMD EPYC).", "single points on a molecule, up to PBE0, in VASP (36 atoms): 273 s on 16 vCPUs (AMD EPYC)."]}